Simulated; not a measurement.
{"formula": "FrCe2Br8", "space_group": "P-1", "property": "magnetic ordering temperature, exchange couplings and magnons", "method": {"name": "r²SCAN+U (U = 1 eV on Ce) fit to collinear orders' energies, with a classical Monte Carlo", "program": "The DFT code and UppASD 6.0.2", "known_error": "Our tests had too few crystals with such spins to give its error."}, "notes": ["These values belong to the calculated collinear order, which may well not be the real one, and another order would have others.", "The couplings are from the energies of collinear orders, with the relaxed crystal held. 21 runs were made, in cells of up to 22 atoms. The k-meshes have 48 to 112 points.", "The Curie–Weiss temperature is much rougher than an ordering temperature, and can have the wrong sign where couplings compete.", "With the same couplings, quantum spins S would have mean-field and Curie–Weiss temperatures (S + 1)/S times as large as these classical ones.", "With a U the couplings and magnons may still be too strong. Classical spins order too low, which can hide that in the temperature.", "The remaining notes are on the crystal's structure and ground state.", "Nearly all the compounds of Fr from which the hull is built are copies of like elements' compounds, so a missing competing phase is likelier than usual.", "An order of f orbitals can distort a crystal far more here than it really does.", "In our tests on UO₂, CeO₂ and CeF₃, the gap in r²SCAN+U was about 1 to 3 eV too narrow (against the measured gaps in Chen and Kaltsoyannis, J. Phys. Chem. C 126, 11426, 2022; Lukens et al., Chemical Science, 2023; and Itoh et al., Journal of Luminescence, 2009).", "r²SCAN+U can choose the wrong magnetic order, or give one to a crystal that really has none."], "caution": "Some of these results are doubtful; see the notes after them.", "values": {"curie_temperature_K": null}, "structure": {"cell": {"a": 7.086, "b": 7.143, "c": 9.307, "alpha": 92.28, "beta": 110.12, "gamma": 101.71}, "sites": [["Fr", "1a", 0, 0, 0], ["Ce", "2i", 0.229, 0.3093, 0.56], ["Br", "2i", 0.0771, 0.5872, 0.7119], ["Br", "2i", 0.1576, 0.9178, 0.4111], ["Br", "2i", 0.434, 0.3426, 0.3309], ["Br", "2i", 0.4364, 0.1876, 0.835]], "relaxed_in": "r²SCAN+U (U = 1 eV on Ce)", "starting_structure": "a guess, made by putting other elements into another crystal's structure, with its cell estimated from like compounds, by learned potentials and a fit to DFT's volumes"}, "ground_state": {"method": "r²SCAN+U", "program": "dft", "energy_above_hull_meV_per_atom": 45, "magnetic_order": "ferromagnetic", "kind_of_order_is_decided_in_this_method": false}, "notes_on_the_results": {"notes": ["Because of the f moments of Ce, none of the figures below is given as a value.", "They are fitted to E = −Σ J e·e over pairs of unit vectors, so a positive J favours parallel spins. There are 8 couplings, out to 9.0 Å, which take in those of longer bonds. Of the couplings, 1 is too small to tell from none, and taken as none. The fit misses the energies by 0.02 meV per spin, where those energies span 18 meV per spin. The spins are Ce 0.5 μB, by the orders' net moments. In this method it is a metal, whose couplings can reach much further than these cells show, so the fit is rougher than an insulator's. Spin–orbit coupling is left out, and the functional describes the f moments of Ce badly, so what follows may be far from the truth.", "The chief couplings in meV, each with the first atom's number of such neighbours: Ce–Ce +0.02 (1 at 4.53 Å), +15.5 (1 at 4.73 Å), +2.0 (1 at 4.75 Å), −0.30 (1 at 6.71 Å), −0.13 (2 at 7.09 Å), +0.15 (2 at 7.14 Å), −1.0 (2 at 8.98 Å).", "All of one atom's couplings add up to: Ce +15.3 meV.", "Cooled in UppASD, the model ends in a spiral or canted state, 0.31 meV per spin below this order. That gain is 3.9% of the cooled state's energy. In that state the Ce–Ce pairs at 4.75 Å that are parallel in this order have a mean cosine of +0.15, and the Ce–Ce pairs at 8.98 Å that are parallel in this order have a mean cosine of 0.00.", "In a classical Monte Carlo (UppASD) it is disordered even at a twenty-fifth of the 62 K of mean field, so no ordering temperature or magnons are given. Its couplings of over a twentieth of the strongest join the spins only into chains. The Curie–Weiss temperature is +59 K.", "The remaining notes are on the crystal's structure and ground state.", "The crystal's relaxation began in space group C2/m with 11 atoms in the primitive cell, and didn't keep that symmetry.", "The magnetic order is undecided, since the lowest states are too close to rank with confidence."]}, "run_times": {"this_property": ["r²SCAN+U single point, 20 runs (spin-polarised): from 2.1 min (11 atoms, 112 k-points) to 25 min (22 atoms, 48 k-points) on 16 vCPUs (Intel Xeon), summing to 3.0 h.", "r²SCAN+U single point (22 atoms, 60 k-points, spin-polarised): 8.7 min on 32 vCPUs (Intel Xeon).", "UppASD, classical Heisenberg Monte Carlo temperature scan with the model's ground state (2 spins and 10 couplings per cell, supercells of some thousands of spins): 46 s on 16 vCPUs (AMD EPYC).", "Together these used 54 vCPU-hours."]}}